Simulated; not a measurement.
{"formula": "Rb2Zr3OF12", "space_group": "R-3m", "property": "refractive index and optical absorption", "method": {"name": "r²SCAN by independent particles, moved to HSE06's gap, without excitons, local fields, phonons or spin–orbit coupling", "program": "dft", "known_error": "In our tests on 54 crystals with direct gaps over 1.2 eV, it missed the refractive index measured below the gap by 3% on average, while Abbe numbers were about a quarter too high, and absorption near the edge was often only half the measured."}, "notes": ["The onsets share the error of HSE06's gap. In our tests on 19 crystals other than halides to which it gave over 6 eV, HSE06 missed the measured gap, mostly an edge of absorption, by 0.65 eV on average, and was usually too narrow.", "Coordinates of k are in the reciprocal axes of the conventional cell.", "The remaining notes are on the crystal's structure and ground state.", "The gap of a halide in r²SCAN is typically 25 to 35% too narrow, by our tests."], "structure": {"cell": {"a": 7.741, "c": 29.829}, "sites": [["Rb", "3a", 0, 0, 0], ["Rb", "3b", 0, 0, 0.5], ["Rb", "6c", 0, 0, 0.1371], ["Zr", "18h", 0.151, 0.849, 0.273], ["O", "6c", 0, 0, 0.2876], ["F", "18f", 0.3513, 0, 0], ["F", "18h", 0.1119, 0.8881, 0.5944], ["F", "18h", 0.1439, 0.8561, 0.2065], ["F", "18h", 0.1636, 0.8364, 0.9257]], "relaxed_in": "r²SCAN", "starting_structure": "a measured one from the Crystallography Open Database"}, "values": {"refractive_index_at_long_wavelengths": 1.58, "electronic_permittivity": 2.49, "refractive_index_at_589_nm": 1.59, "refractive_index_at_589_nm_by_polarisation": {"across c": 1.59, "along c": 1.6}, "birefringence_at_long_wavelengths": 0.008, "birefringence_at_589_nm": 0.007, "abbe_number": 71, "onset_of_direct_absorption_at_1_per_μm_eV": 7.55, "onset_above_band_gap_eV": 0.0, "onset_of_direct_absorption_at_10_per_μm_eV": 7.55, "direct_absorption_at_589_nm_per_μm": 0, "efficiency_of_an_ideal_solar_cell_0.5_μm_thick_by_direct_absorption_percent": 0.0}, "ground_state": {"method": "r²SCAN", "program": "dft", "energy_above_hull_meV_per_atom": 0, "magnetic_order": "none"}, "notes_on_the_results": {"notes": ["Every transition is moved up by 1.31 eV, which makes the least direct gap 7.55 eV, as in HSE06. That is also its band gap.", "The transition across r²SCAN's least direct gap, at the zone-boundary point k = (0, 0, 1.5), is allowed: its Kane energy 2|p|²/m is 1.15 eV, as a mean over polarisations (1.7 across c and 0.00 along c). That is summed over the 2 transitions within about 0.03 eV of the lowest.", "Some polarisation reaches 1 per μm at 7.55 eV, and at 7.81 eV all of them do, a spread of 0.27 eV. By axis, it is first reached at 7.55 eV across c and 7.81 eV along c.", "Up to 15 eV, the mean ε₂, smoothed by 0.1 eV, has peaks of 0.90 at 7.9 eV, 3.1 at 9.9 eV, 3.3 at 10.9 eV and 3.6 at 12.1 eV."]}, "run_times": {"this_property": ["HSE06 single point with band energies (36 atoms, 16 k-points, bands at 3 k-points): 43 s on 16 vCPUs (AMD EPYC).", "r²SCAN single point with independent-particle optics (36 atoms, 49 k-points, 291 bands, k·p interpolation between the k-points): 2.1 min on 4 vCPUs (AMD EPYC).", "r²SCAN single point with independent-particle optics (36 atoms, 49 k-points, 1 k-point for the optics, 105 empty bands): 42 s on 4 vCPUs (AMD EPYC).", "Together these used 23 vCPU-minutes."]}}